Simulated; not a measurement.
{"formula": "CaMg2Cu2Sn2", "space_group": "R-3m", "property": "band gap", "method": {"name": "HSE06, without phonons or spin–orbit coupling", "program": "dft", "known_error": "In our tests HSE06 closed several narrow gaps, of up to 0.3 eV, and an optical one of 0.75 eV. A zero can also be false where the real crystal has a lower symmetry."}, "values": {"band_gap_eV": 0.0, "band_gap_with_spin_orbit_eV": null}, "structure": {"cell": {"a": 4.483, "c": 25.717}, "sites": [["Ca", "3a", 0, 0, 0], ["Mg", "6c", 0, 0, 0.1354], ["Cu", "6c", 0, 0, 0.4286], ["Sn", "6c", 0, 0, 0.2543]], "relaxed_in": "r²SCAN", "starting_structure": "a calculated one from the Alexandria database"}, "ground_state": {"method": "r²SCAN", "program": "dft", "energy_above_hull_meV_per_atom": 58, "band_gap_eV": 0.0, "band_gap_with_spin_orbit_eV": 0.0, "magnetic_order": "none"}, "notes_on_the_results": {"notes": ["HSE06 with spin–orbit coupling wasn't run, since so plain a metal would have no gap with it either."]}, "run_times": {"this_property": ["HSE06 single point with band energies (7 atoms, 108 k-points, bands at 4 k-points): 26 s on 16 vCPUs (AMD EPYC)."]}}